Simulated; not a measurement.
{"formula": "CuMnNp2O8", "space_group": "P-1", "property": "Bader charges", "method": {"name": "r²SCAN+U (U = 1.7 eV on Mn and 1 eV on Np), with Bader's analysis of the density", "program": "our DFT code", "known_error": "In our tests on over 100 crystals, our DFT code's and VASP's mean charges of an element differed by 0.01 e in the median, and by about 0.3 e at most, in perchlorates, where our DFT code's match a calculation with all the electrons."}, "notes": ["Sites are numbered by element in the order of the structure's list, and are given only where an element's atoms differ by 0.05 e or more.", "A Bader charge is not an oxidation state: in a salt it's usually smaller, and in an alloy it also counts how the atoms share the space.", "Our own script averages the atoms' charges, and gives any maximum of the density on a bond between two like atoms of a non-metal or metalloid to those atoms.", "The values leave out spin–orbit coupling.", "The remaining notes are on the crystal's structure and ground state.", "r²SCAN binds monovalent Cu in oxides too weakly against divalent Cu and the metal, by about 0.1 eV for each Cu atom in our test against measurement. So it makes Cu₂O unstable against CuO and Cu, though the real one is stable.", "The ground state's moments on neptunium are the spins alone, without the orbital moments that spin–orbit coupling brings. The real moments on neptunium, and their order, may be quite different, or they may vanish.", "r²SCAN+U can choose the wrong magnetic order, or give one to a crystal that really has none.", "With a U, an order of the d orbitals can distort a crystal far more than it really does."], "caution": "The crystal's structure or ground state is in some doubt; see the notes after the results.", "values": {"mean_charges_e": {"Cu": 1.28, "Mn": 1.87, "Np": 2.8, "O": -1.09}, "charges_of_unlike_sites_e": {"Np1": 2.86, "Np2": 2.73, "O1": -1.05, "O2": -1.07, "O3": -1.06, "O4": -1.07, "O5": -1.14, "O6": -1.15, "O7": -1.1, "O8": -1.1}, "mean_basin_volumes_Å3": {"Cu": 9.7, "Mn": 8.6, "Np": 14.7, "O": 12.7}}, "structure": {"cell": {"a": 4.641, "b": 7.093, "c": 9.101, "alpha": 86.22, "beta": 88.25, "gamma": 85.72}, "sites": [["Cu", "1a", 0, 0, 0], ["Cu", "1b", 0, 0, 0.5], ["Mn", "1c", 0, 0.5, 0], ["Mn", "1g", 0, 0.5, 0.5], ["Np", "2i", 0.494, 0.7517, 0.248], ["Np", "2i", 0.4938, 0.7522, 0.7491], ["O", "2i", 0.1925, 0.7736, 0.6046], ["O", "2i", 0.1998, 0.2852, 0.1066], ["O", "2i", 0.2147, 0.7697, 0.0857], ["O", "2i", 0.2215, 0.284, 0.5896], ["O", "2i", 0.2861, 0.5169, 0.349], ["O", "2i", 0.2877, 0.4876, 0.85], ["O", "2i", 0.2912, 0.9866, 0.3482], ["O", "2i", 0.2933, 0.0219, 0.849]], "relaxed_in": "r²SCAN+U (U = 1.7 eV on Mn and 1 eV on Np)", "starting_structure": "a calculated one from the Alexandria database"}, "ground_state": {"method": "r²SCAN+U", "program": "our DFT code", "energy_above_hull_meV_per_atom": 63, "magnetic_order": "ferrimagnetic"}, "notes_on_the_results": {"notes": ["The remaining notes are on the crystal's structure and ground state.", "The crystal's relaxation began in space group Cmmm with 12 atoms in the primitive cell, and didn't keep that symmetry.", "Against the structure on which the magnetic orders were first compared, the lowest one's relaxation strains the crystal by up to 5.7% and shifts atoms by up to 0.27 Å.", "The crystal has moments on Cu, which has no U, and in our tests on such compounds the gap in r²SCAN+U was typically a third of HSE06's."]}, "run_times": {"this_property": ["Our DFT code, r²SCAN+U single point with Bader charges (24 atoms, 128 k-points, spin-polarised): 67 s on 16 vCPUs (AMD EPYC)."]}}